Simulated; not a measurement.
{"formula": "CuMn2O4", "space_group": "I4_1/amd", "property": "vacancy", "of": {"defect": "O vacancy", "charge": 0}, "method": {"name": "r²SCAN+U (U = 1.7 eV on Mn) supercell, relaxed in a fixed cell", "program": "dft", "known_error": ""}, "notes": ["The remaining notes are on the crystal's structure and ground state.", "r²SCAN binds monovalent Cu in oxides too weakly against divalent Cu and the metal, by about 0.1 eV for each Cu atom in our test against measurement. So it makes Cu₂O unstable against CuO and Cu, though the real one is stable.", "r²SCAN+U can choose the wrong magnetic order, or give one to a crystal that really has none.", "With a U, an order of the d orbitals can distort a crystal far more than it really does."], "caution": "The crystal's structure or ground state is in some doubt; see the notes after the results.", "structure": {"origin_choice": 2, "cell": {"a": 5.797, "c": 8.796}, "sites": [["Cu", "4a", 0, 0.75, 0.125], ["Mn", "8d", 0, 0, 0.5], ["O", "16h", 0, 0.0261, 0.2574]], "relaxed_in": "r²SCAN+U (U = 1.7 eV on Mn)", "starting_structure": "a calculated one from the Materials Project"}, "values": {"formation_energy_with_its_atom_put_in_its_element_eV": null, "element_as": null, "change_of_net_moment_muB": null}, "ground_state": {"method": "r²SCAN+U", "program": "dft", "energy_above_hull_meV_per_atom": 33, "magnetic_order": "ferrimagnetic", "kind_of_order_is_decided_in_this_method": false}, "notes_on_the_results": {"notes": ["Its energy isn't settled. The crystal itself has a lower form, into which the defect lets it relax. With the atom put back, the supercell of 84 atoms relaxes to 3 meV per atom under the crystal, or 0.23 eV in all. There O has moved furthest, by 0.16 Å, and to within 0.1 Å the space group is C2/m. In a metal, so small a gain may come from the sampling of k-points. In a supercell of 84 atoms that repeats every 10.2 Å, the calculation gave 3.00 eV for the vacancy, against O₂'s fitted energy. The vacancy is set against the supercell relaxed without it, which lies 0.23 eV under the undistorted crystal. The cell's net moment changed by +2.00 μB. A lone vacancy's energy in this crystal may be very different, so nothing here counts as a value. A learned potential (PET-OMat) gave DFT its first guess.", "The remaining notes are on the crystal's structure and ground state.", "The crystal's relaxation began in space group Fd-3m with 14 atoms in the primitive cell, and didn't keep that symmetry.", "The crystal comes out as a metal with its U, which suits insulators: a U favours moments, and an order of charges or orbitals that would open a gap can be missed."]}, "run_times": {"this_property": ["The learned potential PET-OMat, relaxations of a supercell with a vacancy (83 atoms, 1 defect position): 1.7 min on 16 vCPUs (AMD EPYC).", "r²SCAN+U relaxation in a fixed cell, 3 runs (3×3×3 k-mesh, spin-polarised): from 5.0 min (84 atoms, 10 steps) to 8.7 min (83 atoms, 16 steps) on 16 vCPUs (AMD EPYC), summing to 21 min.", "r²SCAN+U single point, 4 runs (spin-polarised): from 34 s (14 atoms, 1,080 k-points) to 10 min (83 atoms, 180 k-points) on 16 vCPUs (AMD EPYC), summing to 22 min.", "r²SCAN+U single point (14 atoms, 162 k-points, spin-polarised): 26 s on 4 vCPUs (AMD EPYC).", "Together these used 12 vCPU-hours.", "Its runs, timed or not, include those on the perfect crystal, but not any shared ones behind its element's energy."]}}